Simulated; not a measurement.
{"formula": "Ba4BiPBr2", "space_group": "P2/m", "property": "spin–orbit splittings at the band edges", "method": {"name": "r²SCAN with spin–orbit coupling", "program": "dft", "known_error": "In our tests on 11 semiconductors with no atom heavier than tellurium, r²SCAN's split-off energies were typically 5% under the measured ones (in Carrier and Wei, arXiv:cond-mat/0403409), while its gaps are usually too narrow, and its spin splittings have had only one test against measurement (Sakano et al., arXiv:1205.3005)."}, "notes": ["The bands, and so the gap, were made self-consistent with spin–orbit coupling, with no atom moved.", "The crystal has an inversion, which with time reversal keeps every level twofold, so no band's spins are split.", "The remaining notes are on the crystal's structure and ground state.", "The ground state's two gaps alone don't show whether spin–orbit coupling has inverted the bands.", "Without spin–orbit coupling, the gap in r²SCAN+rVV10 of a compound of Pb, Bi or Po can be far wider than the real one, as it is in PbTe and Bi₂Te₃.", "With spin–orbit coupling a gap in r²SCAN+rVV10 is usually too narrow, unless the bands are inverted, so it needn't be nearer the real one than the gap without."], "caution": "Some of these results are doubtful; see the notes after them.", "structure": {"cell": {"a": 8.249, "b": 4.857, "c": 8.448, "beta": 110.02}, "sites": [["Ba", "2m", 0.223, 0, 0.7282], ["Ba", "2n", 0.2291, 0.5, 0.2596], ["Bi", "1a", 0, 0, 0], ["P", "1f", 0, 0.5, 0.5], ["Br", "1e", 0.5, 0.5, 0], ["Br", "1g", 0.5, 0, 0.5]], "relaxed_in": "r²SCAN+rVV10", "starting_structure": "a calculated one from the Alexandria database"}, "values": {"r²SCAN_gap_without_the_coupling_eV": 0.92, "r²SCAN_gap_with_the_coupling_eV": 0.65, "valence_top_at": "Γ", "conduction_bottom_at": "Γ", "valence_spin_splitting_meV": 0, "valence_spin_splitting_coefficient_α_eV_Å": 0, "conduction_spin_splitting_meV": 0, "conduction_spin_splitting_coefficient_α_eV_Å": 0}, "ground_state": {"method": "r²SCAN+rVV10", "program": "dft", "energy_above_hull_meV_per_atom": 47, "magnetic_order": "none"}, "notes_on_the_results": {"notes": ["In so narrow a gap the coupling may have inverted the bands, which this calculation doesn't check.", "Without the coupling, the valence edge at Γ has three levels within 465 meV. With it, the second pair of levels there lies 396 meV lower than the first, and the third 929 meV lower. The closest fit to one threefold level has a split-off energy of 654 meV. That doesn't count as a value, since levels so far apart may be unrelated, and fit by chance.", "Without the coupling, the conduction edge isn't a threefold level that lies clear of the other bands, so it gets no split-off energy."]}, "run_times": {"this_property": ["r²SCAN single point, 2 runs (8 atoms): 10 s (32 k-points) and 20 s (120 k-points) on 4 vCPUs (Intel Xeon).", "r²SCAN single point with band energies (8 atoms, 80 k-points, bands at 146 k-points): 19 s on 16 vCPUs (Intel Xeon).", "r²SCAN single point with band energies (8 atoms, 80 k-points, bands at 17 k-points): 15 s on 4 vCPUs (Intel Xeon).", "r²SCAN+SOC single point with band energies (8 atoms, 54 k-points, with a search for the band edges over many further k-points): 19 s on 16 vCPUs (Intel Xeon).", "Together these used 13 vCPU-minutes."]}}